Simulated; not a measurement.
{"material": "Fm-3m Cu(111) on Pm-3m TmTl(111)", "family": "joints between two conductors", "design": {"substrate": "TmTl", "film": "Cu", "fit": 1}, "method": "One abrupt interface between two stoichiometric slabs in vacuum, at 0 K, with the film strained to the substrate. Indices are on the axes of each space group's standard setting. Each crystal was relaxed beforehand in r²SCAN+rVV10 in VASP. The learned potential PET-MAD ranked its faces and endings, and with D3 chose the arrangement, and but for magnetic metals and some other magnets set the film's thinning and inner displacements and each slab's far face, which DFT holds as they are. r²SCAN+rVV10 in our DFT code (PAW, 480 eV, dipole correction) relaxed up to 6 Å on each side of the interface, and the same atoms of each slab alone, for up to three pairs of endings. The values are those of the pair with the highest work of separation less the cost of its two cuts, which is the potential's less what the bare slabs gain in DFT.", "check_against_measurements": {"summary": "The works were compared with published values for 30 pairs. The 6 pairs of solid elements, whose values rest on estimated surface energies, were 0.27 J/m² off (root mean square), but the 24 of a metal on a carbide, nitride or boride, mostly measured as liquid drops and then raised by 28% (the median by which the solid metals' calculated surface energies exceed their liquids' measured surface tensions), were 1.3 J/m² too high on average, and their differences hardly beat predicting none (1.15 against 1.26 J/m²). The work functions of 41 faces, nearly all of elements, were 0.31 eV off, and 0.11 eV too low on average. Works between other compounds, and the distance, are unchecked. About a fifth of the library was added after this comparison: most of its magnets, ordered alloys and semimetals, every crystal of over 24 atoms, and those with Pr, Nd or a noble gas.", "properties": {"work of separation": {"bar": "missed, with an error in a change of 1.18 J/m², against a bar of 0.45 and 1.44 for predicting no change", "least_change_taken_as_resolved": "1.45 J/m²"}, "contact potential": {"bar": "missed, with an error in a change of 0.41 eV, against a bar of 0.30 and 0.82 for predicting no change", "least_change_taken_as_resolved": "0.45 eV"}}}, "warnings": ["The 4f electrons of Tm are held in the core, as for a trivalent atom, by pslibrary's PAW files with an added f projector that was set by agreement with VASP.", "Nothing tests how far the two crystals would react in time, or whether this interface could be grown. Other faces, endings or oxygen contents can give very different values."], "caution": "Some of these results are doubtful; see the notes after them.", "substrate": {"formula": "TmTl", "space_group": "Pm-3m", "lattice_lengths_A": [3.707, 3.707, 3.707], "face": "(111)", "cells_in_the_ending": 1, "outer_planes_before_relaxing": "Tl, Tm at 1.1 Å, Tl at 2.1 Å", "on_the_relaxed_bare_face": "each element's outermost atom lies at a depth of 0.0 Å for Tl and 1.1 Å for Tm", "bare_work_function_eV": 4.24}, "film": {"formula": "Cu", "space_group": "Fm-3m", "lattice_lengths_A": [3.569, 3.569, 3.569], "face": "(111)", "cells_in_the_ending": 1, "outer_planes_before_relaxing": "Cu, Cu at 2.1 Å", "note": "The lattice lengths are the unstrained crystal's, and the bare levels the strained film's.", "bare_work_function_eV": 4.94}, "fit": "13 cells of Cu(111) on 3 of TmTl(111), with [3-41] along [1-21], in 71.4 Å² and 114 atoms; the film is strained by −0.2% and −0.2% in the plane and +0.2% along its normal", "values": {"work_of_separation_J_per_m2": 2.32, "shortest_distance_across_A": 2.63, "contact_potential_eV": 0.7}, "standard_errors": {}, "definitions": {"work_of_separation_J_per_m2": "The energy to part the interface into two relaxed slabs, with the film still strained.", "shortest_distance_across_A": "The shortest distance between an atom of the substrate and one of the film.", "contact_potential_eV": "The film's work function less the substrate's, on the bare faces that join."}, "search": ["the learned potential PET-MAD, with D3's dispersion, relaxed 32 placings of 2 pairs of endings, and has a work of separation of 2.43 J/m² for this one", "TmTl ends, before relaxing and in one cell of its face, in Tl, Tm at 1.1 Å, Tl at 2.1 Å", "the potential has no spin, and was given Y in place of Tm"], "other_endings": ["in the same DFT with TmTl ending in Tm, Tl at 1.1 Å, Tm at 2.1 Å, which ranks 0.13 J/m² behind: contact potential +1.89 eV and work of separation 2.23 J/m², with a bare work function of 3.05 eV for TmTl and Cu–Tm nearest across (its joined cell's furthest atom, of Tl, moved 0.66 Å)"], "bonding": "shortest distance across 2.63 Å (Cu–Tl, the film's atom first); contacts within 1.17 times their covalent radii and 0.7 Å of both atoms' shortest: Cu–Tl 12.6 per nm² at 2.63–2.77 Å, Cu–Tm 15.4 per nm² at 2.73–3.41 Å", "structure": {"cell_A": [[0.0, 9.081, 0.0], [-7.864, -4.541, 0.0], [0.0, 0.0, 38.4]], "symbols": "Tm Tl Tm Tl Tm Tl Tm Tl Tm Tl Tm Tl Tm Tl Tm Tl Tm Tl Tm Tl Tm Tl Tm Tl Tm Tl Tm Tl Tm Tl Tm Tl Tm Tl Tm Tl Cu Cu Cu Cu Cu Cu Cu Cu Cu Cu Cu Cu Cu Cu Cu Cu Cu Cu Cu Cu Cu Cu Cu Cu Cu Cu Cu Cu Cu Cu Cu Cu Cu Cu Cu Cu Cu Cu Cu Cu Cu Cu Cu Cu Cu Cu Cu Cu Cu Cu Cu Cu Cu Cu Cu Cu Cu Cu Cu Cu Cu Cu Cu Cu Cu Cu Cu Cu Cu Cu Cu Cu Cu Cu Cu Cu Cu Cu", "substrate_atoms": 36, "positions_from_the_learned_potential_A": [[-5.24, 0.0, 7.18], [-5.24, 3.03, 7.7], [-2.62, 1.51, 9.09], [-5.24, 0.0, 10.29], [-5.24, 3.03, 11.3], [-2.62, 1.51, 12.46], [-5.24, -0.0, 13.53], [-5.19, 3.07, 14.75], [-2.63, 1.34, 15.82], [-5.24, -0.01, 17.13], [-4.73, 3.43, 18.48], [-2.74, 0.94, 18.81], [-7.86, 4.54, 7.18], [-7.86, -1.51, 7.7], [-5.24, 6.05, 9.09], [-7.86, -4.54, 10.29], [-0.0, 3.03, 11.3], [-5.24, -3.03, 12.46], [-0.0, 0.0, 13.53], [-0.07, 3.05, 14.75], [-5.39, -2.94, 15.81], [-0.0, 9.08, 17.2], [-0.62, 3.26, 18.49], [-5.68, -2.65, 18.81], [-2.62, 4.54, 7.18], [-2.62, 7.57, 7.7], [-7.86, 1.51, 9.09], [-2.62, 4.54, 10.29], [-2.62, 7.57, 11.3], [-7.86, 1.51, 12.46], [-2.62, 4.54, 13.53], [-2.61, 7.5, 14.75], [-7.71, 1.58, 15.81], [-2.62, 4.54, 16.55], [-2.52, 6.91, 18.49], [-7.32, 1.69, 18.81], [-0.4, 1.39, 31.22], [-1.41, 0.34, 29.19], [-1.82, 1.73, 27.16], [-0.41, 1.38, 25.11], [-1.4, 0.33, 23.06], [-1.75, 1.79, 21.06], [-5.85, -2.46, 31.22], [-6.86, -3.5, 29.19], [-7.27, -2.11, 27.16], [-5.87, -2.46, 25.12], [-6.87, -3.52, 23.06], [-7.23, -2.12, 21.02], [-6.45, 4.18, 31.22], [-7.46, 3.13, 29.19], [-0.01, 9.07, 27.16], [-6.46, 4.18, 25.11], [-7.48, 3.15, 23.06], [-0.0, 9.06, 20.89], [-3.43, -1.76, 31.22], [-4.44, 6.28, 29.19], [-4.85, -1.41, 27.16], [-3.44, -1.76, 25.12], [-4.47, 6.27, 23.1], [-4.81, -1.41, 21.03], [-4.03, 4.88, 31.22], [-5.04, 3.83, 29.19], [-5.45, 5.23, 27.16], [-4.05, 4.88, 25.13], [-5.04, 3.8, 23.08], [-5.43, 5.14, 21.06], [-4.64, 2.43, 31.22], [-5.65, 1.39, 29.19], [-6.06, 2.78, 27.16], [-4.64, 2.43, 25.12], [-5.65, 1.38, 23.07], [-6.07, 2.75, 21.01], [-1.01, 8.02, 31.22], [-2.02, 6.97, 29.19], [-2.43, -0.71, 27.16], [-1.01, 8.02, 25.11], [-2.05, 6.98, 23.08], [-2.44, -0.68, 21.01], [-1.61, 5.58, 31.22], [-2.62, 4.53, 29.19], [-3.03, 5.93, 27.16], [-1.62, 5.58, 25.13], [-2.63, 4.53, 23.12], [-3.08, 5.88, 21.05], [-2.22, 3.13, 31.22], [-3.23, 2.08, 29.19], [-3.64, 3.48, 27.16], [-2.22, 3.12, 25.13], [-3.22, 2.06, 23.1], [-3.57, 3.46, 21.05], [-2.82, 0.69, 31.22], [-3.83, -0.36, 29.19], [-4.24, 1.04, 27.16], [-2.82, 0.67, 25.12], [-3.84, -0.36, 23.07], [-4.27, 1.06, 21.02], [-7.06, 1.74, 31.22], [-0.2, 5.23, 29.19], [-0.61, 6.62, 27.16], [-7.06, 1.74, 25.12], [-0.19, 5.25, 23.11], [-0.7, 6.65, 21.06], [-7.66, -0.71, 31.22], [-0.81, 2.78, 29.19], [-1.22, 4.18, 27.16], [-7.67, -0.71, 25.13], [-0.79, 2.8, 23.08], [-1.23, 4.24, 21.06], [-5.24, -0.01, 31.22], [-6.25, -1.06, 29.19], [-6.66, 0.34, 27.16], [-5.25, -0.01, 25.12], [-6.25, -1.06, 23.08], [-6.67, 0.29, 21.02]], "relaxed_positions_A": [[-5.24, 0.0, 7.18], [-5.24, 3.03, 7.7], [-2.62, 1.51, 9.09], [-5.24, 0.0, 10.29], [-5.24, 3.03, 11.3], [-2.62, 1.51, 12.46], [-5.24, 0.0, 13.53], [-5.21, 3.04, 14.68], [-2.59, 1.39, 15.75], [-5.24, -0.02, 16.93], [-4.65, 3.42, 18.5], [-2.68, 0.88, 18.68], [-7.86, 4.54, 7.18], [-7.86, -1.51, 7.7], [-5.24, 6.05, 9.09], [-7.86, -4.54, 10.29], [-0.0, 3.03, 11.3], [-5.24, -3.03, 12.46], [0.0, 0.0, 13.53], [-0.02, 3.03, 14.66], [-5.36, -2.98, 15.75], [0.01, 9.08, 17.03], [-0.61, 3.3, 18.5], [-5.72, -2.67, 18.69], [-2.62, 4.54, 7.18], [-2.62, 7.57, 7.7], [-7.86, 1.51, 9.09], [-2.62, 4.54, 10.29], [-2.62, 7.57, 11.3], [-7.86, 1.51, 12.46], [-2.62, 4.54, 13.53], [-2.61, 7.53, 14.68], [-7.75, 1.57, 15.74], [-2.6, 4.53, 16.5], [-2.52, 6.85, 18.49], [-7.26, 1.74, 18.69], [-0.44, 1.36, 31.19], [-1.45, 0.32, 29.16], [-1.86, 1.71, 27.13], [-0.43, 1.37, 25.07], [-1.41, 0.33, 23.0], [-1.78, 1.81, 20.98], [-5.89, -2.48, 31.19], [-6.89, -3.53, 29.16], [-7.31, -2.13, 27.13], [-5.89, -2.47, 25.06], [-6.87, -3.52, 23.0], [-7.25, -2.1, 20.93], [-6.49, 4.16, 31.19], [-7.5, 3.11, 29.16], [-0.05, 9.05, 27.13], [-6.48, 4.16, 25.07], [-7.48, 3.14, 23.0], [-0.01, 9.09, 20.87], [-3.47, -1.78, 31.19], [-4.47, 6.25, 29.16], [-4.89, -1.43, 27.13], [-3.46, -1.77, 25.07], [-4.46, 6.27, 23.04], [-4.81, -1.39, 20.95], [-4.07, 4.86, 31.19], [-5.08, 3.81, 29.16], [-5.49, 5.21, 27.13], [-4.07, 4.86, 25.08], [-5.05, 3.81, 23.03], [-5.43, 5.17, 20.99], [-4.68, 2.41, 31.19], [-5.68, 1.36, 29.16], [-6.1, 2.76, 27.13], [-4.66, 2.41, 25.08], [-5.65, 1.37, 23.0], [-6.07, 2.78, 20.93], [-1.05, 8.0, 31.19], [-2.05, 6.95, 29.16], [-2.47, -0.73, 27.13], [-1.04, 8.01, 25.07], [-2.04, 6.98, 23.02], [-2.44, -0.68, 20.93], [-1.65, 5.56, 31.19], [-2.66, 4.51, 29.16], [-3.07, 5.9, 27.13], [-1.64, 5.57, 25.08], [-2.63, 4.53, 23.07], [-3.07, 5.9, 20.99], [-2.26, 3.11, 31.19], [-3.26, 2.06, 29.16], [-3.68, 3.46, 27.13], [-2.24, 3.11, 25.08], [-3.23, 2.07, 23.04], [-3.59, 3.49, 21.01], [-2.86, 0.67, 31.19], [-3.87, -0.38, 29.16], [-4.28, 1.01, 27.13], [-2.84, 0.66, 25.06], [-3.84, -0.36, 23.0], [-4.26, 1.08, 20.93], [-7.1, 1.71, 31.19], [-0.24, 5.21, 29.16], [-0.65, 6.6, 27.13], [-7.08, 1.73, 25.06], [-0.2, 5.24, 23.04], [-0.69, 6.65, 20.97], [-7.7, -0.73, 31.19], [-0.84, 2.76, 29.16], [-1.26, 4.16, 27.13], [-7.69, -0.72, 25.07], [-0.8, 2.79, 23.02], [-1.23, 4.25, 20.98], [-5.28, -0.03, 31.19], [-6.29, -1.08, 29.16], [-6.7, 0.32, 27.13], [-5.27, -0.03, 25.07], [-6.25, -1.06, 23.0], [-6.68, 0.32, 20.94]], "largest_force_eV_per_A": 0.03}, "notes_on_the_results": {"known_limit": "Where our DFT code holds a lanthanide's 4f shell in the core, it uses pslibrary's PAW files with an added f projector. That projector was set by agreement with VASP, so a repeat in VASP isn't wholly independent. "}, "run_times": ["structure search with the learned potential PET-MAD and D3 (114 atoms): 204 s on 16 vCPUs (AMD EPYC).", "r²SCAN+rVV10 relaxation of a slab in our DFT code, 5 runs (36 to 114 atoms): 38 to 250 s each on 16 vCPUs (AMD EPYC).", "r²SCAN+rVV10 single point of a slab in our DFT code, 5 runs (36 to 114 atoms): 43 to 435 s each on 16 vCPUs (AMD EPYC, Intel Xeon)."]}